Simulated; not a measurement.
{"formula": "CsNaSn2I6", "space_group": "R3", "property": "Mössbauer parameters", "of": {"nucleus": "119Sn"}, "method": {"name": "r²SCAN+rVV10", "program": "dft", "known_error": "In our tests its isomer shifts missed 27 measured ones by 0.12 mm/s on average, and its splittings were typically a quarter off, and too large for tin(II)."}, "notes": ["The parameters are for atoms at rest. Velocities are for the γ ray of 23.87 keV. The splitting has the sign of eQVzz, for the excited level's tabulated quadrupole moment Q of −132 mb (Stone, IAEA, INDC(NDS)-0833, 2021). A site's number counts its element's sites in the structure's order.", "The isomer shift is against CaSnO₃ or SnO₂, from the density at the nucleus by a straight line that is fitted to the measured shifts of 27 sites. How well it ranks similar crystals hasn't been tested.", "Spin–orbit coupling is left out, which can move the gradients at and beside Sn and I. In our tests it moved some heavy elements' by next to nothing, and Bi's in Bi₂Se₃ by over half.", "The remaining notes are on the crystal's structure and ground state.", "The gap of a halide in r²SCAN+rVV10 is typically 25 to 35% too narrow, by our tests.", "With spin–orbit coupling a gap in r²SCAN+rVV10 is usually too narrow, so it needn't be nearer the real one than the gap without."], "values": {"sites": {"Sn1": {"isomer_shift_mm_per_s": 3.9, "quadrupole_splitting_mm_per_s": 0.0, "Vzz_1e21_V_per_m2": 0.043, "asymmetry": 0, "Vzz_axis": "along c"}, "Sn2": {"isomer_shift_mm_per_s": 3.89, "quadrupole_splitting_mm_per_s": 0.05, "Vzz_1e21_V_per_m2": -0.58, "asymmetry": 0, "Vzz_axis": "along c"}}, "mean_isomer_shift_mm_per_s": 3.89}, "structure": {"cell": {"a": 8.351, "c": 21.812}, "sites": [["Cs", "3a", 0, 0, 0], ["Na", "3a", 0, 0, 0.4666], ["Sn", "3a", 0, 0, 0.267], ["Sn", "3a", 0, 0, 0.7781], ["I", "9b", 0.0055, 0.5657, 0.0322], ["I", "9b", 0.0316, 0.3402, 0.861]], "relaxed_in": "r²SCAN+rVV10", "starting_structure": "a calculated one from the Alexandria database"}, "ground_state": {"method": "r²SCAN+rVV10", "program": "dft", "energy_above_hull_meV_per_atom": 54, "magnetic_order": "none"}, "notes_on_the_results": {"notes": ["By Löwdin's projections, Sn1's valence shell holds 1.93 s and 1.70 p electrons, of which the p orbital along the axis of Vzz holds 0.57 electrons, and the two across it 0.56 each on average; Sn2's valence shell holds 1.93 s and 1.71 p electrons, of which the p orbital along the axis of Vzz holds 0.58 electrons, and the two across it 0.57 each on average. These counts move charge from anions to cations, so they compare only between sites with like neighbours, and to about 0.03 electron. In our tests an imbalance of under 0.2 electron followed the gradient poorly. In a few test crystals an s electron was worth about +3.6 mm/s of shift, and a p electron −0.4."]}, "run_times": {"this_property": ["r²SCAN+rVV10 single point with electric field gradients (10 atoms, 98 k-points): 50 s on 4 vCPUs (Intel Xeon).", "r²SCAN+rVV10 single point (10 atoms, 98 k-points): 64 s on 4 vCPUs (Intel Xeon).", "Together these used 7.6 vCPU-minutes."]}}